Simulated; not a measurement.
{"material": "amorphous Si₀.₆Ti₀.₄O₂ on AlGaAs₂", "family": "amorphous insulators on silicon, germanium and other cubic channels", "design": {"channel": "AlGaAs2", "host": "Si", "guest": "Ti", "share": 0.4, "nitrogen": 0}, "what": "one periodic stack of amorphous Si₀.₆Ti₀.₄O₂ and AlGaAs₂(001), with two interfaces", "formula": "Al24Ga24Ti19As40O106Si28", "method": "A stack is periodic, with two abrupt interfaces on AlGaAs₂(001), and has no native oxide, interlayer, hydrogen or fixed charge. Both of the channel's faces end in Al and Ga. The insulator has just enough extra anions to take the electrons of the faces' cut bonds. The channel is an unstrained, ordered cell of eight atoms, and not a random alloy. The insulator was melted and quenched between the faces by the learned potential PET-MAD, with every mass set to 25 u, under restraints that keep the channel whole, its back bonds free of anions, the anions apart and the film unpolarised. Then r²SCAN relaxed it for up to about eight steps at one k-point, with the channel's inner planes held, and lined up the two sides by the potentials at their atoms. The insulator's edges are medians over 6 cells of the glass alone, which PET-MAD quenched and r²SCAN relaxed. They are from PBE0 with 1/ε∞ of exact exchange, in one snapshot of PET-MAD's zero-point and 300 K vibrations. The channel's edges are HSE06's at r²SCAN's lattice, with the valence edge raised as spin–orbit coupling raises r²SCAN's. The code is our DFT code, but for the channel's lattice and spin–orbit shift and the glass's ε∞, which are VASP's.", "check_against_measurements": {"summary": "This method failed its check, against internal photoemission from one group on 12 channels and photoemission from seven groups on silicon. Between channels, a change in the insulator's conduction edge over the channel's valence edge was 0.68 eV off (root mean square), where 0.5 was allowed and predicting no change gives 0.70. A change of insulator was 0.69 eV off for electrons, against 0.64, and 0.87 for holes, against 0.92. Without silica, both were about twice as far off as predicting no change. Against internal photoemission, the conduction edges of insulators other than silica lay 0.5 eV too low on silicon, on average, and 0.5 eV too high on germanium. Barriers for holes were 0.7 eV too high on average, and Al₂O₃'s and HfO₂'s on silicon 0.9 to 2.3 eV too high. Nine of the alloy channels weren't compared, SiGe among them. The channel's gap, which the barrier for electrons subtracts, is unchecked, as are the density, the permittivity and the bonds.", "properties": {}}, "caveats": ["The potential feels no long-range field, and it sets where the ions near the interface end up, and so the interface's dipole. Melting eight pairs again in r²SCAN moved their mean barriers by up to 0.7 eV, and the standard errors leave that out.", "A stack has a gap if r²SCAN gives it over 0.3 eV at its one k-point. The others are averaged in, and the mean is unsound if they are the majority.", "By our own rule, a cell is partly crystallised if its cations' strongest Bragg peak is over half a perfect crystal's. Glassy ones have 0.15 to 0.4 of it, and some lie between.", "The hybrid's gaps of these glasses can miss those of real films by about 2 eV either way. Silica's is 9.9 eV against a measured 8.9 (Afanas'ev and Stesmans, 2000)."], "this_stack": {"electron_barrier_ev": 1.129, "hole_barrier_ev": 4.2, "r2scan_gap_at_one_k_point_ev": 1.424}, "mean_of_all_stacks": {"electron_barrier_ev": null, "hole_barrier_ev": null, "percent_with_a_gap": 40.0}, "partly_crystallised": false, "strongest_bragg_peak_of_the_cations": 0.189, "mean_atom_of_the_channel_faces": {"bonds_to_insulator_anions": 1.812, "bonds_to_insulator_cations": 0.188, "bonds_along_the_face": 0.0, "share_with_under_four_bonds": 0.188}, "largest_force_left_ev_angstrom": 0.07, "quench_ps": 13.8, "structure_from_learned_potential": {"lattice_angstrom": [[11.347, 0.0, 0.0], [0.0, 11.347, 0.0], [0.0, 0.0, 33.301]], "sites_fractional": [["Al", 0.0401, 0.0052, 0.43], ["Ga", 0.236, 0.2478, 0.4149], ["Al", 0.0016, 0.4938, 0.4229], ["Ga", 0.2133, 0.697, 0.4236], ["Al", 0.5143, 0.9978, 0.4227], ["Ga", 0.8095, 0.298, 0.4133], ["Al", 0.5398, 0.5142, 0.4373], ["Ga", 0.7349, 0.7312, 0.431], ["As", 0.1199, 0.376, 0.3755], ["As", 0.3847, 0.1246, 0.3833], ["As", 0.1281, 0.8655, 0.3831], ["As", 0.3833, 0.6108, 0.3886], ["As", 0.6311, 0.3811, 0.3855], ["As", 0.8916, 0.1184, 0.3861], ["As", 0.6314, 0.8685, 0.383], ["As", 0.8744, 0.6311, 0.3849], ["Al", 0.9979, 0.2448, 0.3382], ["Ga", 0.2499, 0.9943, 0.3414], ["Al", 0.9978, 0.7517, 0.3412], ["Ga", 0.2576, 0.5031, 0.3408], ["Al", 0.5083, 0.2552, 0.3412], ["Ga", 0.7547, 0.0027, 0.3418], ["Al", 0.4946, 0.7438, 0.3426], ["Ga", 0.7517, 0.5071, 0.3415], ["As", 0.1246, 0.125, 0.2982], ["As", 0.3754, 0.375, 0.2982], ["As", 0.1246, 0.625, 0.2982], ["As", 0.3754, 0.875, 0.2982], ["As", 0.6246, 0.125, 0.2982], ["As", 0.8754, 0.375, 0.2982], ["As", 0.6246, 0.625, 0.2982], ["As", 0.8754, 0.875, 0.2982], ["Al", 0.0, 0.0, 0.2556], ["Ga", 0.25, 0.25, 0.2556], ["Al", 0.0, 0.5, 0.2556], ["Ga", 0.25, 0.75, 0.2556], ["Al", 0.5, 0.0, 0.2556], ["Ga", 0.75, 0.25, 0.2556], ["Al", 0.5, 0.5, 0.2556], ["Ga", 0.75, 0.75, 0.2556], ["As", 0.1246, 0.375, 0.213], ["As", 0.3754, 0.125, 0.213], ["As", 0.1246, 0.875, 0.213], ["As", 0.3754, 0.625, 0.213], ["As", 0.6246, 0.375, 0.213], ["As", 0.8754, 0.125, 0.213], ["As", 0.6246, 0.875, 0.213], ["As", 0.8754, 0.625, 0.213], ["Al", 0.0, 0.25, 0.1704], ["Ga", 0.25, 0.0, 0.1704], ["Al", 0.0, 0.75, 0.1704], ["Ga", 0.25, 0.5, 0.1704], ["Al", 0.5, 0.25, 0.1704], ["Ga", 0.75, 0.0, 0.1704], ["Al", 0.5, 0.75, 0.1704], ["Ga", 0.75, 0.5, 0.1704], ["As", 0.1246, 0.125, 0.1278], ["As", 0.3754, 0.375, 0.1278], ["As", 0.1246, 0.625, 0.1278], ["As", 0.3754, 0.875, 0.1278], ["As", 0.6246, 0.125, 0.1278], ["As", 0.8754, 0.375, 0.1278], ["As", 0.6246, 0.625, 0.1278], ["As", 0.8754, 0.875, 0.1278], ["Al", 0.9955, 0.0042, 0.0843], ["Ga", 0.2482, 0.2528, 0.0841], ["Al", 0.9939, 0.5058, 0.0849], ["Ga", 0.2536, 0.7463, 0.0881], ["Al", 0.5001, 0.003, 0.0849], ["Ga", 0.7504, 0.2482, 0.0833], ["Al", 0.5002, 0.4953, 0.0844], ["Ga", 0.7468, 0.7557, 0.0837], ["As", 0.1147, 0.3793, 0.041], ["As", 0.3726, 0.1262, 0.0434], ["As", 0.1271, 0.8711, 0.0502], ["As", 0.3806, 0.6303, 0.0427], ["As", 0.6154, 0.364, 0.0416], ["As", 0.883, 0.1343, 0.0361], ["As", 0.6262, 0.8844, 0.0412], ["As", 0.871, 0.6319, 0.0403], ["Al", 0.9786, 0.2893, 0.9901], ["Ga", 0.2671, 0.974, 0.0065], ["Al", 0.0217, 0.7491, 0.0036], ["Ga", 0.2112, 0.5464, 0.0103], ["Al", 0.5044, 0.2232, 0.9955], ["Ga", 0.7281, 0.0334, 0.9976], ["Al", 0.4794, 0.7788, 0.9989], ["Ga", 0.7551, 0.4833, 0.0043], ["O", 0.5956, 0.0645, 0.8675], ["Si", 0.2829, 0.5297, 0.8884], ["Si", 0.271, 0.5463, 0.556], ["O", 0.8645, 0.4876, 0.8944], ["Ti", 0.3927, 0.7661, 0.6692], ["Si", 0.8705, 0.9023, 0.7548], ["Si", 0.114, 0.8151, 0.7627], ["O", 0.2669, 0.2517, 0.5702], ["O", 0.1322, 0.2758, 0.6335], ["O", 0.6221, 0.6351, 0.449], ["Si", 0.8286, 0.349, 0.7759], ["O", 0.7884, 0.387, 0.5856], ["O", 0.7284, 0.4327, 0.7972], ["O", 0.1636, 0.0933, 0.443], ["O", 0.1846, 0.4372, 0.904], ["Si", 0.8446, 0.0885, 0.9114], ["O", 0.61, 0.6766, 0.7807], ["O", 0.3989, 0.0631, 0.5814], ["O", 0.636, 0.3943, 0.89], ["O", 0.4286, 0.2813, 0.9551], ["Si", 0.2521, 0.2905, 0.7276], ["O", 0.9122, 0.2813, 0.8073], ["Si", 0.1016, 0.1333, 0.6348], ["O", 0.0137, 0.7547, 0.5027], ["Ti", 0.361, 0.4825, 0.7319], ["Si", 0.6609, 0.6526, 0.6601], ["O", 0.3571, 0.462, 0.531], ["Si", 0.383, 0.2091, 0.9166], ["O", 0.6791, 0.9954, 0.5477], ["O", 0.2165, 0.9155, 0.7693], ["O", 0.2358, 0.7702, 0.4714], ["O", 0.1203, 0.6485, 0.979], ["O", 0.1169, 0.7045, 0.794], ["O", 0.4398, 0.2505, 0.8731], ["O", 0.3815, 0.9103, 0.6857], ["O", 0.9534, 0.951, 0.4674], ["O", 0.0594, 0.5536, 0.6861], ["O", 0.3172, 0.1076, 0.5101], ["O", 0.7113, 0.0777, 0.6842], ["O", 0.123, 0.1745, 0.8001], ["O", 0.8007, 0.6583, 0.8321], ["O", 0.236, 0.5631, 0.7484], ["Si", 0.075, 0.9631, 0.942], ["O", 0.2759, 0.5507, 0.8401], ["Si", 0.4846, 0.4028, 0.5223], ["O", 0.2159, 0.828, 0.5439], ["O", 0.4427, 0.6441, 0.719], ["O", 0.5596, 0.9807, 0.471], ["Si", 0.0509, 0.2861, 0.8201], ["O", 0.2719, 0.15, 0.7335], ["O", 0.7493, 0.2457, 0.7547], ["Si", 0.0147, 0.1814, 0.5509], ["O", 0.5467, 0.1938, 0.7221], ["O", 0.0464, 0.3169, 0.5625], ["Ti", 0.3726, 0.013, 0.6369], ["O", 0.4918, 0.1069, 0.6531], ["O", 0.6698, 0.605, 0.7062], ["O", 0.8146, 0.653, 0.5771], ["O", 0.2239, 0.0655, 0.6436], ["Si", 0.1103, 0.6861, 0.6764], ["O", 0.581, 0.6324, 0.89], ["O", 0.1514, 0.8883, 0.9087], ["O", 0.9764, 0.0513, 0.9248], ["O", 0.8586, 0.3759, 0.9794], ["O", 0.3164, 0.3583, 0.7658], ["O", 0.5896, 0.4762, 0.5453], ["Ti", 0.7699, 0.3893, 0.9235], ["O", 0.8095, 0.0054, 0.781], ["O", 0.8991, 0.4252, 0.7433], ["O", 0.6521, 0.5444, 0.6283], ["Si", 0.599, 0.1639, 0.6772], ["O", 0.475, 0.2642, 0.5375], ["O", 0.37, 0.8716, 0.9843], ["Si", 0.6239, 0.724, 0.9245], ["O", 0.5212, 0.4924, 0.8331], ["O", 0.0914, 0.4185, 0.8063], ["Ti", 0.1251, 0.7353, 0.9231], ["Ti", 0.7106, 0.5228, 0.5785], ["O", 0.6824, 0.8519, 0.8274], ["Si", 0.6199, 0.1953, 0.7627], ["Si", 0.5412, 0.4973, 0.882], ["Ti", 0.8584, 0.6417, 0.8833], ["O", 0.5745, 0.8595, 0.9157], ["O", 0.1067, 0.5881, 0.4388], ["O", 0.3616, 0.0861, 0.814], ["Si", 0.912, 0.8548, 0.4997], ["O", 0.9995, 0.8923, 0.7736], ["O", 0.0269, 0.7322, 0.6385], ["Ti", 0.7879, 0.2953, 0.63], ["O", 0.0526, 0.0995, 0.5895], ["Si", 0.1344, 0.3028, 0.908], ["Ti", 0.6247, 0.8942, 0.5105], ["Ti", 0.4895, 0.1523, 0.835], ["Ti", 0.7229, 0.0039, 0.8268], ["O", 0.0614, 0.287, 0.948], ["Si", 0.3715, 0.1705, 0.5511], ["O", 0.8119, 0.2251, 0.9171], ["O", 0.6465, 0.2832, 0.6554], ["O", 0.2055, 0.4692, 0.5909], ["O", 0.0871, 0.1455, 0.5117], ["O", 0.3537, 0.6513, 0.5739], ["Ti", 0.3634, 0.8058, 0.5639], ["O", 0.8946, 0.8994, 0.5456], ["O", 0.549, 0.7363, 0.6542], ["O", 0.8008, 0.7797, 0.7628], ["O", 0.1715, 0.6061, 0.5278], ["O", 0.8285, 0.0426, 0.8653], ["O", 0.7677, 0.7233, 0.919], ["O", 0.1005, 0.7691, 0.7165], ["O", 0.5688, 0.6979, 0.9677], ["Ti", 0.2348, 0.0732, 0.78], ["O", 0.2404, 0.2863, 0.4678], ["O", 0.244, 0.2122, 0.9092], ["O", 0.5057, 0.4155, 0.4744], ["Si", 0.1657, 0.3333, 0.59], ["O", 0.3747, 0.8528, 0.6159], ["O", 0.058, 0.2733, 0.8682], ["Ti", 0.8198, 0.0278, 0.5713], ["O", 0.4113, 0.4821, 0.9013], ["O", 0.7741, 0.8132, 0.4836], ["O", 0.321, 0.3749, 0.6937], ["O", 0.1128, 0.3142, 0.7202], ["O", 0.7866, 0.7179, 0.6535], ["O", 0.9991, 0.099, 0.6662], ["O", 0.0111, 0.8414, 0.9615], ["O", 0.551, 0.2852, 0.7962], ["O", 0.2494, 0.6865, 0.6646], ["Ti", 0.8839, 0.756, 0.6141], ["O", 0.8489, 0.9223, 0.6198], ["Ti", 0.1745, 0.5545, 0.7986], ["Si", 0.5867, 0.4266, 0.7983], ["O", 0.9035, 0.3903, 0.4419], ["Si", 0.5693, 0.615, 0.7396], ["O", 0.0122, 0.6861, 0.8901], ["O", 0.6031, 0.0838, 0.7923], ["O", 0.5335, 0.4777, 0.7551], ["O", 0.1566, 0.0348, 0.9722], ["O", 0.6906, 0.4943, 0.9545], ["Si", 0.7253, 0.7382, 0.8014], ["Si", 0.1559, 0.7392, 0.51], ["O", 0.5023, 0.8236, 0.5331], ["O", 0.5922, 0.1075, 0.9763], ["O", 0.9012, 0.3507, 0.663], ["O", 0.8758, 0.9262, 0.7072], ["Si", 0.2048, 0.1593, 0.486], ["O", 0.8117, 0.14, 0.6165], ["O", 0.2569, 0.6556, 0.9095], ["Ti", 0.8539, 0.0239, 0.665], ["Ti", 0.5755, 0.0146, 0.9221], ["Ti", 0.9997, 0.4125, 0.7006], ["O", 0.8795, 0.1479, 0.541], ["O", 0.7523, 0.0097, 0.9397], ["O", 0.4263, 0.0719, 0.9211]]}, "structure_after_r2scan": {"lattice_angstrom": [[11.347, 0.0, 0.0], [0.0, 11.347, 0.0], [0.0, 0.0, 33.301]], "sites_fractional": [["Al", 0.0369, 0.0068, 0.4296], ["Ga", 0.2387, 0.2495, 0.4145], ["Al", 0.0022, 0.4931, 0.4241], ["Ga", 0.2115, 0.6971, 0.4239], ["Al", 0.5137, 0.9987, 0.4232], ["Ga", 0.8085, 0.2979, 0.4144], ["Al", 0.5393, 0.5149, 0.4366], ["Ga", 0.732, 0.7304, 0.4295], ["As", 0.1206, 0.3769, 0.3761], ["As", 0.385, 0.1244, 0.3835], ["As", 0.1273, 0.8648, 0.3839], ["As", 0.3824, 0.6114, 0.3892], ["As", 0.6318, 0.3807, 0.3857], ["As", 0.8899, 0.1198, 0.3863], ["As", 0.6303, 0.8701, 0.3831], ["As", 0.8746, 0.6302, 0.3854], ["Al", 0.9984, 0.2456, 0.3385], ["Ga", 0.2485, 0.9934, 0.3414], ["Al", 0.9976, 0.7514, 0.3412], ["Ga", 0.258, 0.5038, 0.3406], ["Al", 0.5084, 0.2553, 0.3412], ["Ga", 0.7548, 0.003, 0.3414], ["Al", 0.4939, 0.7434, 0.3427], ["Ga", 0.7522, 0.5065, 0.3413], ["As", 0.1246, 0.125, 0.2982], ["As", 0.3754, 0.375, 0.2982], ["As", 0.1246, 0.625, 0.2982], ["As", 0.3754, 0.875, 0.2982], ["As", 0.6246, 0.125, 0.2982], ["As", 0.8754, 0.375, 0.2982], ["As", 0.6246, 0.625, 0.2982], ["As", 0.8754, 0.875, 0.2982], ["Al", 0.0, 0.0, 0.2556], ["Ga", 0.25, 0.25, 0.2556], ["Al", 0.0, 0.5, 0.2556], ["Ga", 0.25, 0.75, 0.2556], ["Al", 0.5, 0.0, 0.2556], ["Ga", 0.75, 0.25, 0.2556], ["Al", 0.5, 0.5, 0.2556], ["Ga", 0.75, 0.75, 0.2556], ["As", 0.1246, 0.375, 0.213], ["As", 0.3754, 0.125, 0.213], ["As", 0.1246, 0.875, 0.213], ["As", 0.3754, 0.625, 0.213], ["As", 0.6246, 0.375, 0.213], ["As", 0.8754, 0.125, 0.213], ["As", 0.6246, 0.875, 0.213], ["As", 0.8754, 0.625, 0.213], ["Al", 0.0, 0.25, 0.1704], ["Ga", 0.25, 0.0, 0.1704], ["Al", 0.0, 0.75, 0.1704], ["Ga", 0.25, 0.5, 0.1704], ["Al", 0.5, 0.25, 0.1704], ["Ga", 0.75, 0.0, 0.1704], ["Al", 0.5, 0.75, 0.1704], ["Ga", 0.75, 0.5, 0.1704], ["As", 0.1246, 0.125, 0.1278], ["As", 0.3754, 0.375, 0.1278], ["As", 0.1246, 0.625, 0.1278], ["As", 0.3754, 0.875, 0.1278], ["As", 0.6246, 0.125, 0.1278], ["As", 0.8754, 0.375, 0.1278], ["As", 0.6246, 0.625, 0.1278], ["As", 0.8754, 0.875, 0.1278], ["Al", 0.9944, 0.0054, 0.0842], ["Ga", 0.2461, 0.2546, 0.0846], ["Al", 0.9928, 0.5068, 0.0847], ["Ga", 0.2522, 0.7472, 0.0883], ["Al", 0.4984, 0.0042, 0.0847], ["Ga", 0.7496, 0.2482, 0.0834], ["Al", 0.4985, 0.4966, 0.0843], ["Ga", 0.7453, 0.7565, 0.0842], ["As", 0.1132, 0.3796, 0.0404], ["As", 0.3682, 0.1268, 0.0435], ["As", 0.1262, 0.8724, 0.0503], ["As", 0.3773, 0.6308, 0.0423], ["As", 0.6111, 0.362, 0.0417], ["As", 0.8802, 0.134, 0.0353], ["As", 0.6231, 0.8833, 0.0407], ["As", 0.867, 0.6319, 0.0403], ["Al", 0.974, 0.2914, 0.9903], ["Ga", 0.2634, 0.9756, 0.0059], ["Al", 0.0162, 0.7516, 0.0049], ["Ga", 0.2071, 0.5483, 0.0099], ["Al", 0.4984, 0.2231, 0.9957], ["Ga", 0.7222, 0.0325, 0.9974], ["Al", 0.4739, 0.7791, 0.999], ["Ga", 0.7495, 0.4821, 0.0048], ["O", 0.5876, 0.0658, 0.8672], ["Si", 0.2777, 0.5355, 0.8895], ["Si", 0.2704, 0.5467, 0.557], ["O", 0.8591, 0.4894, 0.8957], ["Ti", 0.391, 0.771, 0.6679], ["Si", 0.8647, 0.9084, 0.7546], ["Si", 0.1092, 0.8263, 0.7623], ["O", 0.2647, 0.2525, 0.5704], ["O", 0.1298, 0.2744, 0.6336], ["O", 0.6225, 0.6347, 0.4497], ["Si", 0.8206, 0.356, 0.7759], ["O", 0.7868, 0.392, 0.5859], ["O", 0.72, 0.4382, 0.7975], ["O", 0.1613, 0.0933, 0.443], ["O", 0.1804, 0.4419, 0.9049], ["Si", 0.8368, 0.089, 0.9113], ["O", 0.6092, 0.6799, 0.7797], ["O", 0.3993, 0.0672, 0.5807], ["O", 0.6303, 0.3974, 0.8891], ["O", 0.4212, 0.2818, 0.9556], ["Si", 0.2445, 0.3, 0.7274], ["O", 0.9066, 0.2913, 0.8072], ["Si", 0.0963, 0.1327, 0.634], ["O", 0.0145, 0.758, 0.5038], ["Ti", 0.3544, 0.4926, 0.7313], ["Si", 0.6598, 0.6561, 0.6598], ["O", 0.3556, 0.4629, 0.5316], ["Si", 0.3758, 0.211, 0.9169], ["O", 0.678, 0.9947, 0.5481], ["O", 0.2131, 0.925, 0.7691], ["O", 0.2386, 0.7674, 0.4724], ["O", 0.1144, 0.6523, 0.9798], ["O", 0.109, 0.7175, 0.7945], ["O", 0.4353, 0.2533, 0.8738], ["O", 0.3785, 0.9131, 0.6849], ["O", 0.9525, 0.9536, 0.468], ["O", 0.054, 0.5615, 0.6872], ["O", 0.3134, 0.1092, 0.51], ["O", 0.7039, 0.0825, 0.6839], ["O", 0.1186, 0.1875, 0.7991], ["O", 0.797, 0.6584, 0.8323], ["O", 0.2345, 0.5761, 0.7503], ["Si", 0.0671, 0.9656, 0.943], ["O", 0.2674, 0.5611, 0.8415], ["Si", 0.4827, 0.4046, 0.5218], ["O", 0.2187, 0.8276, 0.5444], ["O", 0.4403, 0.6497, 0.7187], ["O", 0.5607, 0.9828, 0.4715], ["Si", 0.0454, 0.2975, 0.8196], ["O", 0.2667, 0.1596, 0.7326], ["O", 0.7428, 0.2511, 0.7551], ["Si", 0.0106, 0.1854, 0.5504], ["O", 0.5405, 0.2003, 0.7221], ["O", 0.0439, 0.3195, 0.5632], ["Ti", 0.3693, 0.0166, 0.6348], ["O", 0.4844, 0.1125, 0.6536], ["O", 0.6658, 0.6037, 0.7055], ["O", 0.8119, 0.6582, 0.578], ["O", 0.2181, 0.0621, 0.6417], ["Si", 0.107, 0.693, 0.6769], ["O", 0.5767, 0.6351, 0.8898], ["O", 0.1429, 0.8898, 0.9099], ["O", 0.9685, 0.0532, 0.9252], ["O", 0.8519, 0.3756, 0.9796], ["O", 0.3106, 0.3679, 0.7653], ["O", 0.5871, 0.4779, 0.5455], ["Ti", 0.7625, 0.39, 0.9239], ["O", 0.8, 0.0095, 0.7805], ["O", 0.8896, 0.4339, 0.7433], ["O", 0.6489, 0.5494, 0.6275], ["Si", 0.5925, 0.1697, 0.6772], ["O", 0.4733, 0.2661, 0.5372], ["O", 0.3676, 0.8746, 0.9836], ["Si", 0.6189, 0.726, 0.9245], ["O", 0.5128, 0.4976, 0.8329], ["O", 0.0858, 0.4299, 0.8059], ["Ti", 0.1193, 0.737, 0.9246], ["Ti", 0.7087, 0.5267, 0.5778], ["O", 0.6779, 0.8529, 0.8273], ["Si", 0.6134, 0.2001, 0.7629], ["Si", 0.5357, 0.5006, 0.8817], ["Ti", 0.8533, 0.6424, 0.8841], ["O", 0.5685, 0.8608, 0.9152], ["O", 0.1056, 0.589, 0.4406], ["O", 0.3539, 0.0938, 0.8137], ["Si", 0.9117, 0.8573, 0.5002], ["O", 0.996, 0.9069, 0.7719], ["O", 0.025, 0.7393, 0.6388], ["Ti", 0.7831, 0.2993, 0.6301], ["O", 0.0448, 0.1011, 0.589], ["Si", 0.1286, 0.308, 0.9078], ["Ti", 0.6264, 0.894, 0.5099], ["Ti", 0.4832, 0.156, 0.8353], ["Ti", 0.7152, 0.006, 0.8269], ["O", 0.0544, 0.2913, 0.9474], ["Si", 0.3688, 0.1734, 0.5501], ["O", 0.803, 0.2253, 0.917], ["O", 0.6409, 0.2891, 0.6555], ["O", 0.2054, 0.4692, 0.592], ["O", 0.0849, 0.1507, 0.5117], ["O", 0.3542, 0.6505, 0.5755], ["Ti", 0.3662, 0.8038, 0.5632], ["O", 0.897, 0.9047, 0.5463], ["O", 0.5504, 0.7435, 0.655], ["O", 0.8033, 0.7821, 0.7639], ["O", 0.1703, 0.6075, 0.5296], ["O", 0.8218, 0.0444, 0.8649], ["O", 0.7628, 0.7252, 0.9198], ["O", 0.0972, 0.7772, 0.7166], ["O", 0.5642, 0.699, 0.9677], ["Ti", 0.2285, 0.0834, 0.7793], ["O", 0.2385, 0.2881, 0.4676], ["O", 0.2372, 0.2159, 0.9088], ["O", 0.5049, 0.4172, 0.4743], ["Si", 0.164, 0.3337, 0.5903], ["O", 0.3771, 0.8563, 0.6149], ["O", 0.0529, 0.2826, 0.8675], ["Ti", 0.8179, 0.031, 0.5708], ["O", 0.4062, 0.4856, 0.9013], ["O", 0.7735, 0.8153, 0.4858], ["O", 0.3108, 0.3854, 0.6933], ["O", 0.1044, 0.3237, 0.7212], ["O", 0.7867, 0.7201, 0.6544], ["O", 0.9944, 0.0991, 0.6659], ["O", 0.0036, 0.8452, 0.9631], ["O", 0.5436, 0.2898, 0.7963], ["O", 0.2463, 0.6909, 0.6652], ["Ti", 0.8812, 0.7606, 0.6144], ["O", 0.8409, 0.9257, 0.6199], ["Ti", 0.1674, 0.5678, 0.7998], ["Si", 0.5786, 0.431, 0.7983], ["O", 0.9027, 0.3906, 0.4428], ["Si", 0.5663, 0.6183, 0.739], ["O", 0.007, 0.6851, 0.8913], ["O", 0.5966, 0.0888, 0.7924], ["O", 0.5268, 0.4826, 0.7549], ["O", 0.1495, 0.0377, 0.9728], ["O", 0.6827, 0.493, 0.955], ["Si", 0.7241, 0.7398, 0.8016], ["Si", 0.1564, 0.7393, 0.5104], ["O", 0.5061, 0.8188, 0.5331], ["O", 0.5866, 0.1081, 0.9759], ["O", 0.897, 0.354, 0.6633], ["O", 0.8655, 0.9296, 0.7068], ["Si", 0.2017, 0.161, 0.4851], ["O", 0.807, 0.1447, 0.6166], ["O", 0.2536, 0.6594, 0.9121], ["Ti", 0.8468, 0.0275, 0.6645], ["Ti", 0.5676, 0.0156, 0.9225], ["Ti", 0.9913, 0.4206, 0.7011], ["O", 0.8749, 0.1534, 0.5406], ["O", 0.7446, 0.0098, 0.9391], ["O", 0.4182, 0.0733, 0.9209]]}, "definitions": "The barrier for holes is the channel's valence edge less the insulator's, and that for electrons is the insulator's conduction edge less the channel's. By our own rule, the glass's valence edge passes over one filled level for every 20 anions, which in oxides usually puts it 0.2 to 0.7 eV under the highest, and with nitrogen can put it further. Its conduction edge passes over up to as many empty levels that are spread over fewer than ten atoms.", "notes_on_the_results": {"why_null": "Most of this design's stacks have no gap, so charge can cross their interfaces and pin the line-up. The mean barriers are left null, as are those of each stack with no gap."}, "run_times": ["r²SCAN and HSE06 on the channel's crystal in our DFT code (8 atoms): 41 s on 16 vCPUs (AMD EPYC).", "melt, quench and vibrations of the glass with PET-MAD, 6 runs (111 atoms): 844 to 1,694 s each on 4 vCPUs (AMD EPYC, Intel Xeon).", "r²SCAN relaxation of the glass in our DFT code, 6 runs (111 atoms): 128 to 650 s each on 16 vCPUs (AMD EPYC).", "levels of the glass in our DFT code, once with HSE06 and twice with dielectric-dependent PBE0, 6 runs (111 atoms): 292 to 588 s each on 16 vCPUs (AMD EPYC, Intel Xeon).", "melt and quench of the insulator on the channel with PET-MAD, 10 runs (241 atoms): 1,156 to 1,489 s each on 16 vCPUs (AMD EPYC).", "r²SCAN relaxation of the stack in our DFT code, 10 runs (241 atoms): 225 to 850 s each on 16 vCPUs (Intel Xeon)."]}